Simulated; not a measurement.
{"formula": "TiTaCAs", "space_group": "P-6m2", "property": "relaxed structure and formation energy", "method": {"name": "r²SCAN", "program": "dft", "known_error": "On compounds other than oxides and halides in our tests, it missed measured formation enthalpies by 0.06 eV per atom and volumes by 1.6% on average. Its competing phases and elements may have used any of our builds. Put on one zero, their energies agreed within 0.13 meV per atom in nine of ten, but about one magnetic run in fifty ended in another state."}, "notes": ["A learned potential took the relaxation's first steps, and DFT finished it. No distortion of lower symmetry was looked for, except any that an order of spins or orbitals brings, so the crystal may be unstable against one.", "The values with spin–orbit coupling rest on a further run, with no atom moved. All the others leave it out.", "The hull is built from a list of measured and predicted phases of these elements, in the same method. Most of those were relaxed by a learned potential and then loosely by DFT, which in a few left the potential's cell as it was.", "In our tests the cohesive energies of 22 transition metals missed by 0.4 eV per atom on average, and a compound carries its elements' errors in proportion.", "The states at the Fermi level are averaged over about 0.1 eV.", "A label such as As1 counts that element's sites, in the structure's order.", "The formation energy is relative to ω-Ti (lower in r²SCAN than its usual form), bcc Ta, graphite and black As (not its usual form)."], "values": {"formation_energy_eV_per_atom": -0.888, "energy_above_hull_meV_per_atom": 14, "cohesive_energy_eV_per_atom": 6.67, "band_gap_eV": 0.0, "states_at_fermi_level_per_eV_per_atom": 0.21, "unenhanced_sommerfeld_coefficient_mJ_per_K2_per_mol_of_atoms": 0.49, "density_g_per_cm3": 9.59, "volume_Å3_per_atom": 13.67, "magnetic_order": "none", "formation_energy_with_spin_orbit_eV_per_atom": -0.887, "band_gap_with_spin_orbit_eV": 0.0, "states_at_fermi_level_with_spin_orbit_per_eV_per_atom": 0.2, "dimensions_of_bonding": 3, "is_polar": false, "nearest_neighbours_Å": {"Ti–C": 2.19, "Ta–C": 2.22, "Ti–As": 2.6, "Ta–As": 2.64}, "neighbours": {"Ti": "3 C at 2.19 Å, 3 As at 2.60 Å, 3 Ta at 2.95 Å and 6 Ti at 3.27 Å [TiC₃As₃ octahedron, angles 78 to 97°]", "Ta": "3 C at 2.22 Å, 3 As at 2.64 Å, 3 Ti at 2.95 Å and 6 Ta at 3.27 Å [TaC₃As₃ octahedron, angles 76 to 95°]", "C": "3 Ti at 2.19 Å and 3 Ta at 2.22 Å", "As1": "6 Ta at 2.64 Å", "As2": "6 Ti at 2.60 Å"}, "lowest_mixture_of_other_formulas": [{"formula": "Ti2Ta4C3As3", "space_group": "C2/c", "share_of_atoms": 0.5, "formation_energy_eV_per_atom": -0.845, "structure_is_from": "OQMD"}, {"formula": "TiAs", "space_group": "P6_3/mmc", "share_of_atoms": 0.25, "formation_energy_eV_per_atom": -1.06, "structure_is_from": "the Materials Project"}, {"formula": "TiTa2C3", "space_group": "Immm", "share_of_atoms": 0.25, "formation_energy_eV_per_atom": -0.848, "structure_is_from": "Alexandria"}], "energy_above_that_mixture_meV_per_atom": 11}, "structure": {"cell": {"a": 3.268, "c": 11.822}, "sites": [["Ti", "2g", 0, 0, 0.3487], ["Ta", "2h", "1/3", "2/3", 0.1565], ["C", "2i", "2/3", "1/3", 0.2551], ["As", "1a", 0, 0, 0], ["As", "1d", "1/3", "2/3", 0.5]], "relaxed_in": "r²SCAN", "before_relaxation": {"source": "a calculated one from the Open Quantum Materials Database", "space_group": "P-6m2", "cell": {"a": 3.272, "c": 11.916}, "sites": [["Ti", "2g", 0, 0, 0.3486], ["Ta", "2h", "1/3", "2/3", 0.1574], ["C", "2i", "2/3", "1/3", 0.2553], ["As", "1a", 0, 0, 0], ["As", "1d", "1/3", "2/3", 0.5]]}}, "notes_on_the_results": {"notes": ["Through its 3 C and 3 As, Ti shares a face with 1 Ti, edges with 6 Ti and 3 Ta, and corners with 6 Ti (Ti–As–Ti 137°) and 3 Ta. Through its 3 C and 3 As, Ta shares a face with 1 Ta, edges with 3 Ti and 6 Ta, and corners with 3 Ti and 6 Ta (Ta–As–Ta 138°).", "The crystal lies 14 meV per atom above another structure of this formula, one from OQMD in space group P6_3mc. That structure has a formation energy of −0.903 eV per atom and 13.7 Å³ per atom, and is listed with 8 atoms in its primitive cell. On its own mesh of k-points, that structure's gap is zero in r²SCAN.", "No lower state came from starting with parallel spins.", "Its electrons could fill whole bands, but these overlap the next by at least 0.70 eV."]}, "run_times": {"relaxation_and_ground_state": ["The learned potential PET-MAD, first guess at the structure, which DFT may not use (8 atoms): 22 s on 4 vCPUs (AMD EPYC).", "r²SCAN single point, 5 runs (8 atoms): from 8 s (363 k-points, light settings) to 17 s (1,125 k-points) on 4 vCPUs (AMD EPYC), summing to 58 s.", "r²SCAN relaxation (8 atoms, 576 k-points, 4 steps): 19 s on 4 vCPUs (AMD EPYC).", "r²SCAN single point with band energies (8 atoms, 576 k-points, bands at 184 k-points): 25 s on 4 vCPUs (AMD EPYC).", "r²SCAN single point with density of states (8 atoms, 243 k-points, 1,944-point k-mesh for the density of states): 16 s on 4 vCPUs (AMD EPYC).", "r²SCAN+SOC single point with density of states (8 atoms, 243 k-points, 1,944-point k-mesh for the density of states): 17 s on 16 vCPUs (AMD EPYC).", "Together these used 14 vCPU-minutes."]}}